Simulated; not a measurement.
{"formula": "Na2CuAs", "space_group": "Cmcm", "property": "surface energy and band edges", "of": {"face": "(3 1 0)", "termination": "As, with Na at 0.27 Å beneath it as cut"}, "method": {"name": "r²SCAN on a slab, with HSE06 for the band edges that are marked so", "program": "dft", "known_error": "In our tests on ten faces, ionisation energies were on average 0.4 eV off in HSE06 and 0.8 in r²SCAN, and up to 1.1 and 1.7 too low (MgO), and seven faces' affinities 0.3 and 0.4 eV off on average, and up to 0.9 and 1.2; the surface energy is untested."}, "notes": ["The band edges are the crystal's own, and leave out the face's states in the gap.", "The cut breaks 16.4 Na–As (3.00 to 3.11 Å) bonds per nm², for the two new faces together.", "The slab is bare and stoichiometric. A learned potential (PET-OMat) chose its cut and starting positions, from which r²SCAN relaxed it, with its middle held. A reconstruction may have been missed."], "values": {"surface_energy_J_per_m2": 0.63, "ionisation_energy_eV": 3.53, "electron_affinity_eV": 2.68, "ionisation_energy_hse06_eV": 3.82, "electron_affinity_hse06_eV": 2.53, "gap_at_face_eV": 0.6, "filled_surface_states_above_valence_top_eV": 0.26, "tensile_surface_stress_averaged_over_directions_N_per_m": -0.2, "outer_atoms_move_out_from_slab_middle_A": {"As": -0.07}}, "structure": {"cell": {"a": 8.806, "b": 7.154, "c": 5.255}, "sites": [["Na", "8g", 0.1741, 0.3545, 0.25], ["Cu", "4a", 0, 0, 0], ["As", "4c", 0, 0.7324, 0.25]], "relaxed_in": "r²SCAN", "starting_structure": "a calculated one from the Materials Project", "slab": {"atoms": 48, "thickness_A": 16.3, "surface_cell": {"a": 5.26, "b": 11.6, "gamma": 90.0}}}, "ground_state": {"method": "r²SCAN", "program": "dft", "energy_above_hull_meV_per_atom": 0, "magnetic_order": "none"}, "notes_on_the_results": {"notes": ["The remaining notes are on the crystal's structure and ground state.", "At its size, the gap in r²SCAN is typically 20 to 40% too narrow, by our tests, and can be under half the real one."]}, "run_times": {"this_property": ["The learned potential PET-OMat, first guess at the structure, which DFT may not use (8 atoms): 11 s on 4 vCPUs (AMD EPYC).", "The learned potential PET-OMat, screening and relaxations of candidate slabs, 3 runs (at most 128 atoms): from 37 s (1 face) to 3.5 min (13 faces) on 16 vCPUs, summing to 5.3 min.", "r²SCAN relaxation in a fixed cell (24 atoms, 20 k-points, cell with vacuum, 4 steps): 48 s on 4 vCPUs (Intel Xeon 6975P-C).", "r²SCAN relaxation in a fixed cell, 5 runs (cell with vacuum): from 21 s (40 atoms, 20 k-points, 3 steps) to 47 s (48 atoms, 10 k-points, 4 steps) on 16 vCPUs (Intel Xeon), summing to 2.6 min.", "r²SCAN single point, 7 runs: from 8 s (8 atoms, 210 k-points) to 93 s (24 atoms, 24 k-points, cell with vacuum) on 4 vCPUs, summing to 4.6 min.", "r²SCAN single point, 5 runs (cell with vacuum): from 31 s (24 atoms, 30 k-points) to 73 s (32 atoms, 18 k-points) on 16 vCPUs (Intel Xeon), summing to 4.0 min.", "r²SCAN single point with band energies, 3 runs (cell with vacuum): from 68 s (40 atoms, 24 k-points, bands at 22 k-points) to 75 s (32 atoms, 30 k-points, bands at 28 k-points) on 16 vCPUs (Intel Xeon), summing to 3.6 min.", "r²SCAN single point with band energies, 2 runs (8 atoms, bands at 1 k-point): 5 s (105 k-points) and 12 s (128 k-points) on 4 vCPUs (Intel Xeon).", "HSE06 single point with band energies (8 atoms, 105 k-points, bands at 5 k-points): 15 s on 16 vCPUs (AMD EPYC).", "HSE06 single point, 3 runs (cell with vacuum): from 42 s (24 atoms, 12 k-points) to 3.0 min (32 atoms, 8 k-points) on 16 vCPUs (Intel Xeon), summing to 5.3 min.", "Together these used 6.0 vCPU-hours.", "These runs were for 3 cuts of its faces together."]}}